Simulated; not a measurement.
{"formula": "HgCd2Te2Se", "space_group": "Cmc2_1", "property": "doping limits", "method": {"name": "r²SCAN+rVV10 supercells of the charged native defects, at one k-point, corrected for their size, and set against HSE06's band edges", "program": "VASP 6.6.1, with our DFT code for the band edges and the permittivity, and pydefect 0.10.1 for the correction", "known_error": "Where two crystals' limits differed by 0.75 eV or more, the one with the lower value had reached the higher measured carrier density in 26 of 26 p-type pairs, mostly against three oxides, and 36 of 47 n-type ones, and in wide gaps the limits can be too hopeful by 0.7 eV or more."}, "notes": ["The limits are from vacancies of Hg, Cd, Te and Se; interstitial Hg, Cd, Te and Se; the antisites Se on Hg, Se on Cd, Te on Hg, Te on Cd, Hg on Se, Hg on Te, Cd on Se and Cd on Te. Net charges are in brackets, with any spin. With its electrons paired, each is taken at its usual charges, or, if it has none, at growing charges of both signs, up to one that is too great for it, and beyond 4 only as far as its ions' full charges lead. Unpaired electrons are tried where one of those states has a level for them. A listed state needn't be the defect's stable one anywhere in the gap, and at a high charge may include carriers that the host traps beside it. The supercell has 48 atoms, and its images lie 10.8 Å apart. There, at one mean-value k-point, away from Γ, VASP relaxed 87 defect structures with PBEsol, and then, with r²SCAN+rVV10, each defect's best at each charge that it held. A relaxation stops, often at its first step in the second functional, once it is predicted to gain under 4 meV more in the first or 8 meV in the second, and that gain is counted. One that runs out of steps may have up to 50 meV left. The size correction (after Kumagai and Oba) uses a static permittivity of 12.6 to 13.7 by axis.", "A limit is the Fermi level at which the first of these native defects costs nothing, and says nothing of whether a dopant dissolves or is shallow.", "The remaining notes are on the crystal's structure and ground state.", "Without spin–orbit coupling, a narrow gap in r²SCAN+rVV10 of a compound of Sb, Te, Hg or Tl can be too wide as well as too narrow.", "With spin–orbit coupling a gap in r²SCAN+rVV10 is usually too narrow, so it needn't be nearer the real one than the gap without."], "structure": {"cell": {"a": 13.528, "b": 7.801, "c": 7.404}, "sites": [["Hg", "4a", 0, 0.1631, 0], ["Cd", "8b", 0.158, 0.3232, 0.4751], ["Te", "8b", 0.1656, 0.3336, 0.8561], ["Se", "4a", 0, 0.1575, 0.361]], "relaxed_in": "r²SCAN+rVV10", "starting_structure": "a calculated one from the Alexandria database"}, "values": {"host_band_gap_eV": 1.01, "p_type_limit_above_valence_band_eV": -0.23, "n_type_limit_below_conduction_band_eV": -0.33, "growth_for_these_limits": "the best for each doping"}, "ground_state": {"method": "r²SCAN+rVV10", "program": "our DFT code", "energy_above_hull_meV_per_atom": 35, "magnetic_order": "none"}, "notes_on_the_results": {"notes": ["Aligned by the mean electrostatic potential, HSE06's valence-band top lies 0.22 eV below r²SCAN+rVV10's, and its conduction-band bottom 0.22 eV above r²SCAN+rVV10's, whose gap is 0.57 eV with the supercell's settings. These values leave out spin–orbit coupling, which narrows the ground state's gap by 0.19 eV. The chemical potentials are bounded by the crystal's competing phases, calculated in our DFT code with r²SCAN+rVV10 at 0 K. Any lower form of its own formula is ignored. These energies put the crystal 35 meV per atom above its competing phases of other formulas, so it is taken as level with them, which narrows the chemical potentials' range or fixes them.", "p-type limit: −0.23 eV, counted from the valence-band top into the gap, and so inside the band. Only with the Fermi level there would interstitial Cd (2+) cost nothing. By HSE06's edges that is too near the edge to tell whether p-type doping is hindered. This is with chemical potentials, counted from the elements at 0 K, of −0.32 eV for Hg, −1.03 eV for Cd, 0.00 eV for Te and −0.42 eV for Se, in equilibrium with elemental Te, solid CdSe from the Materials Project, solid CdTe from the Materials Project and solid HgTe from the Materials Project.", "In that growth, with the Fermi level at the valence-band top, the formation energies, in the order in which the donors would pin it, are 0.46 eV for interstitial Cd (2+), 0.63 eV for interstitial Hg (2+), 0.72 eV for Hg on Se (2+), 0.73 eV for Te on Cd (2+), 0.86 eV for Te on Hg (2+), 0.92 eV for the Se vacancy (2+), 0.93 eV for Hg on Te (2+), 1.00 eV for the Te vacancy (2+), 2.31 eV for Cd on Se (4+), 1.51 eV for Se on Cd (2+), 2.33 eV for Cd on Se (3+, spin 1/2), 1.72 eV for Se on Hg (2+), 0.89 eV for interstitial Hg (+, spin 1/2), 0.90 eV for Te on Hg (+, spin 1/2), 1.88 eV for Cd on Se (2+), 0.97 eV for Te on Cd (+, spin 1/2), 2.18 eV for Cd on Te (2+), 1.38 eV for interstitial Cd (+, spin 1/2), 1.56 eV for Se on Cd (+, spin 1/2), 1.57 eV for Hg on Se (+, spin 1/2), 1.62 eV for Se on Hg (+, spin 1/2), 1.91 eV for Hg on Te (+, spin 1/2), 2.19 eV for the Se vacancy (+, spin 1/2), 2.55 eV for Cd on Se (+, spin 1/2) and 2.97 eV for Cd on Te (+, spin 1/2). Where a defect costs more at a greater charge, by these energies it never takes that charge with the Fermi level in the gap. Interstitial Cd (2+) has 4 Te at 2.90 to 3.43 Å, 2 Se at 2.93 to 3.48 Å, 1 Hg at 3.02 Å and 3 Cd at 3.13 to 3.50 Å.", "n-type limit: −0.33 eV, counted from the conduction-band bottom into the gap, and so inside the band. Only with the Fermi level there would the Cd vacancy (2−) cost nothing. This is with chemical potentials, counted from the elements at 0 K, of 0.00 eV for Hg, −0.71 eV for Cd, −0.32 eV for Te and −0.74 eV for Se, in equilibrium with elemental Hg, solid CdSe from the Materials Project, solid CdTe from the Materials Project and solid HgTe from the Materials Project.", "In that growth, with the Fermi level at the conduction-band bottom, the formation energies, in the order in which the acceptors would pin it, are 0.66 eV for the Cd vacancy (2−), 0.69 eV for the Hg vacancy (2−), 1.37 eV for the Se vacancy (2−), 4.00 eV for Hg on Se (4−), 2.02 eV for Hg on Se (2−), 3.07 eV for Hg on Se (3−, spin 1/2), 2.23 eV for the Te vacancy (2−), 2.63 eV for Hg on Te (2−), 4.09 eV for Cd on Se (3−, spin 1/2), 5.49 eV for Hg on Te (4−), 1.41 eV for the Cd vacancy (−, spin 1/2), 2.84 eV for Cd on Se (2−), 1.42 eV for the Se vacancy (−, spin 1/2), 2.89 eV for interstitial Se (2−), 1.48 eV for the Hg vacancy (−, spin 1/2), 6.53 eV for Cd on Te (4−), 3.44 eV for interstitial Te (2−), 1.84 eV for Hg on Se (−, spin 1/2), 3.74 eV for Cd on Te (2−), 2.14 eV for the Te vacancy (−, spin 1/2), 2.31 eV for Hg on Te (−, spin 1/2), 2.51 eV for Cd on Se (−, spin 1/2), 2.82 eV for interstitial Te (−, spin 1/2), 2.84 eV for interstitial Se (−, spin 1/2) and 3.51 eV for Cd on Te (−, spin 1/2). Where a defect costs more at a greater charge, by these energies it never takes that charge with the Fermi level in the gap. For Cd on Se (4−) there is only a rough estimate from PBEsol, by which it would pin the Fermi level later. Around the Cd vacancy (2−), its nearest Se (at first 2.64 Å away) moves about 0.3 Å inwards, and its 3 nearest Te (at first 2.82 Å away) move about 0.3 Å inwards.", "Se on Hg (4+), Se on Hg (3+), Se on Cd (4+), Se on Cd (3+), Te on Hg (4+), Te on Hg (3+), Te on Cd (4+), Te on Cd (3+), Hg on Se (4+), Hg on Se (3+), Hg on Te (4+), Hg on Te (3+), Cd on Te (4+) and Cd on Te (3+) are left out, since each doesn't hold that charge here, and takes electrons from the valence band or from distant atoms. Hg on Te (3−) and Cd on Te (3−) are left out, since each doesn't hold that charge here, and gives electrons to the conduction band or to distant atoms. Whether a defect holds a charge was tested only in PBEsol or r²SCAN, so a state that is left out might be held with the Fermi level between r²SCAN's band edge and HSE06's. Both limits lie beyond r²SCAN's own band edges, so such a state could pin the Fermi level sooner. A hole or an electron in a wide orbital that is made of a band's own states is taken to move with that band's edge from r²SCAN to HSE06. The formation energies above include that change, which is 0.22 eV for the Hg vacancy (−, spin 1/2), 0.22 eV for the Cd vacancy (−, spin 1/2), 0.43 eV for Hg on Te (4−), 0.22 eV for Cd on Se (3−, spin 1/2) and 0.43 eV for Cd on Te (4−)."]}, "run_times": {"this_property": ["Our DFT code, r²SCAN single point, 2 runs (12 atoms): 14 s (3×3×3 k-mesh) and 35 s (5×5×5 k-mesh) on 4 vCPUs (AMD EPYC).", "Our DFT code, r²SCAN single point with band energies (12 atoms, 72 k-points, bands at 76 k-points): 23 s on 16 vCPUs (AMD EPYC).", "Our DFT code, r²SCAN single point with band energies (12 atoms, 72 k-points, bands at 4 k-points): 23 s on 4 vCPUs (AMD EPYC).", "Our DFT code, HSE06 single point (12 atoms, 36 k-points): 2.3 min on 16 vCPUs (AMD EPYC).", "Our DFT code, r²SCAN single point with band energies (12 atoms, 60 k-points, bands at 4 k-points): 24 s on 4 vCPUs (AMD EPYC).", "Our DFT code, r²SCAN DFPT Γ-point phonons, permittivity and Born charges with their ground state (12 atoms, 5×5×5 k-mesh, further k-points of its own for the field's response): 3.7 min on 16 vCPUs (AMD EPYC).", "pydefect, finite-size charge corrections, 138 runs: 1 to 3 s each on 4 vCPUs, summing to 5.0 min.", "Its runs, timed or not, include those on the perfect crystal, and any on an element, but not those behind its hull of competing phases."]}}